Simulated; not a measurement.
{"formula": "TaFeB", "space_group": "P-62m", "property": "plasma frequency and Fermi velocity", "method": {"name": "r²SCAN", "program": "The DFT code and BoltzTraP2 26.3.1", "known_error": "In our tests on 28 metals, its plasma frequencies missed the measured ones by 13% in the median and were mostly too high, most of all in the magnets Fe and FeSn, at 1.7 and 2.6 times the measured."}, "notes": ["BoltzTraP2 interpolated the bands from 840 irreducible k-points. The sums over the Fermi surface are at 300 K, without spin–orbit coupling, averaged over magnetic domains. The plasma frequency is Drude's, unscreened. All electrons are taken to have one mean free path λ, which isn't calculated. Correlations that make electrons heavier are left out.", "These are the figures of the magnetic order that is given, and can change much with that order.", "The remaining notes are on the crystal's structure and ground state.", "r²SCAN puts the magnetic metals Cr, Fe and Co too low in energy beside many of their compounds, so one that has been made can seem unstable, most of all where that element is among its competing phases.", "r²SCAN can give a metal moments that are too large, or that the real one lacks, and can choose the wrong order."], "caution": "The crystal's structure or ground state is in some doubt; see the notes after the results.", "structure": {"cell": {"a": 6.01, "c": 3.157}, "sites": [["Ta", "3f", 0.4093, 0, 0], ["Fe", "3g", 0.7569, 0, 0.5], ["B", "1a", 0, 0, 0], ["B", "2d", "1/3", "2/3", 0.5]], "relaxed_in": "r²SCAN", "starting_structure": "a calculated one from the Materials Project"}, "values": {"plasma_frequency_eV": 2.32, "rms_fermi_velocity_1e5_m_per_s": 2.37, "resistivity_times_mean_free_path_1e-16_ohm_m2": 25.1, "lowest_plasma_frequency_eV": 1.78, "highest_plasma_frequency_eV": 3.13, "resistivity_times_mean_free_path_along_best_axis_1e-16_ohm_m2": 15.0, "resistivity_times_mean_free_path_along_worst_axis_1e-16_ohm_m2": 37.7, "spin_polarisation_of_current_percent": -5}, "ground_state": {"method": "r²SCAN", "program": "dft", "energy_above_hull_meV_per_atom": 32, "magnetic_order": "ferrimagnetic"}, "notes_on_the_results": {"notes": ["The plasma frequency is 1.78 eV in the ab plane and 3.13 along c, with a root mean square of 2.32.", "The resistivity times λ is 37.7 × 10⁻¹⁶ Ω m² in the ab plane and 15.0 along c, with a harmonic mean of 25.1.", "The mean plasma frequency is 1.60 eV for the majority spin and 1.68 eV for the minority spin, which add in squares. In these sums the two spins have 0.25 and 0.15 states per eV and atom, with root-mean-square velocities of 2.05 and 2.84 × 10⁵ m/s. With one relaxation time, the current's spin polarisation is 5%, in favour of the minority spin.", "The remaining notes are on the crystal's structure and ground state.", "Learned potentials relaxed some other structures of this formula and put them higher, and DFT didn't calculate them, so one may still be lower.", "A non-collinear magnetic order, of which none was calculated, is likely to be lower.", "In its magnetic order, a distortion shifts atoms by up to 0.01 Å, which is averaged out in the structure that is given."]}, "run_times": {"this_property": ["r²SCAN single point with band energies, 5 runs (9 atoms, 1,600 k-points, spin-polarised): from 92 s (bands at 354 k-points) to 2.6 min (bands at 138 k-points) on 16 vCPUs, summing to 11 min.", "BoltzTraP2, band interpolation and Boltzmann transport, 3 runs (9 atoms, 11 bands): from 6 s (138 irreducible k-points) to 7 s (840 irreducible k-points) on 4 vCPUs (Intel Xeon), summing to 19 s.", "Together these used 2.9 vCPU-hours."]}}